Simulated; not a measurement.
{"formula": "Cu6InO8Cl", "space_group": "Fm-3m", "property": "optical response and colour of a metal", "method": {"name": "r²SCAN", "program": "dft", "known_error": "In our tests on 21 metals, its reflectance near 633 nm missed the measured one by 4 percentage points in the median, but by 19 to 28 in copper, TiN and AuAl₂, and in an earlier test by 38 in VN."}, "notes": ["The spectrum is that of independent particles, without local fields or spin–orbit coupling. The free electrons' damping isn't calculated, but taken as 0.1 eV. The transitions between bands are smeared by 0.1 eV, and their lifetimes, which would smooth peaks and dips, are left out.", "A reflectance is a flat surface's at normal incidence, and the colour is that of its mirror reflection in daylight. They and ε are means over polarisations. The film is free-standing and has that mean ε, and the sunlight is AM1.5G. The sphere is far smaller than the wavelength, and a value for a range is a mean over photon energy.", "The lowest plasmon is taken as the first energy at which ε₁ rises through zero with an ε₂ under 2, or under 5 if that zero is sharp.", "The remaining notes are on the crystal's structure and ground state.", "Without a U, r²SCAN can turn an insulating oxide or halide with moments into a metal.", "r²SCAN can give a metal moments that are too large, or that the real one lacks, and can choose the wrong order."], "caution": "Some of these results are doubtful; see the notes after them.", "structure": {"cell": {"a": 9.099}, "sites": [["Cu", "24d", 0, 0.25, 0.25], ["In", "4a", 0, 0, 0], ["Cl", "4b", 0.5, 0.5, 0.5], ["O", "32f", 0.1427, 0.1427, 0.1427]], "relaxed_in": "r²SCAN", "starting_structure": "a calculated one from the Materials Project"}, "values": {"unscreened_plasma_energy_of_free_electrons_eV": 1.38, "polarisation_of_plasmon_and_onset": "in the direction in which the crystal conducts best", "lowest_plasmon_eV": null, "interband_onset_eV": null, "reflectance_percent": {"450 nm": 28, "550 nm": 29, "633 nm": 27, "650 nm": 27}, "permittivity_at_633_nm": {"ε1": 6.3, "ε2": 5.7}, "interband_ε2": {"0.5 eV": 16, "0.75 eV": 9.3, "1 eV": 5.6, "1.25 eV": 3.1, "1.5 eV": 3.5, "2 eV": 5.9, "3 eV": 6.0, "5 eV": 1.7}, "colour_CIELAB": {"L*": 61, "a*": -3, "b*": 1, "C*": 3}, "sunlight_absorbed_by_an_opaque_piece_percent": 72, "daylight_through_a_10_nm_film_percent": 52, "width_of_hyperbolic_range_eV": null, "absorption_of_a_small_sphere_in_water_um2_per_um3": {"400 to 700 nm": 18, "700 to 1350 nm": 6.7}, "mean_interband_ε2_from_800_to_2500_nm": 6.6}, "ground_state": {"method": "r²SCAN", "program": "dft", "energy_above_hull_meV_per_atom": 0, "magnetic_order": "ferrimagnetic", "kind_of_order_is_decided_in_this_method": false}, "notes_on_the_results": {"notes": ["The free electrons' plasma energy is 1.38 eV (1.6 at 45° from a, 1.3 at 45° from a and 1.2 along c). The plasmon is given for light polarised in the direction in which the crystal conducts best. That polarisation's ε₁ first rises through zero at 0.31 eV, but with an ε₂ of 20 that is too damped to count as a plasmon. That polarisation has no plasmon up to 23 eV.", "Up to 8 eV, the mean ε₂ of the transitions between bands has local peaks of 17 at 0.4 eV, 7.5 at 2.4 eV, 3.7 at 5.8 eV and 4.1 at 6.9 eV. For light polarised in the direction in which the crystal conducts best, the ε₂ of the transitions between bands is already over 1 at 0.3 eV, the lowest energy that is looked at, so no onset is given.", "Between 0.5 and 5 eV, a small sphere of it in water absorbs with its most prominent peak at 3.32 eV, where its cross-section for each volume is 48 μm² per μm³ and ε is −0.12 + 3.6i for the polarisation that absorbs most. The sphere's plasmon needs ε₁ near −3.5 and a small ε₂.", "From 0.51 eV to 0.76 eV, ε₁ is negative for one polarisation and positive for another, and that is the widest of several such stretches. But to count as hyperbolic it has to be larger in size than ε₂ in both, and no such range is 0.05 eV wide. Within that stretch it comes nearest at 0.60 eV, where ε is −3.0 + 17i at 45° from a and 4.0 + 14i at 45° from a.", "r²SCAN puts the filled d bands of Cu too high, so any transitions from them begin too low, in a true metal by some tenths of an eV. These are the figures of the magnetic order that is given, and can change much with that order. The plasma energy and colour can be far off if the moments are false. Its magnetic order, with its orbitals, has less symmetry than the structure, and so adds to any difference between polarisations. Domains, or warmth, would average that part out.", "The order of its spins splits polarisations that the structure makes alike, so its contrast between polarisations and any hyperbolic range may owe something to that order, and aren't given as values.", "The remaining notes are on the crystal's structure and ground state.", "The magnetic order is undecided, since the lowest states are too close to rank with confidence.", "In its magnetic order, a distortion strains the crystal by up to 0.5% and shifts atoms by up to 0.03 Å, which is averaged out in the structure that is given."]}, "run_times": {"this_property": ["r²SCAN single point with independent-particle optics (16 atoms, 8×8×8 k-mesh, 61 empty bands, spin-polarised): 25 min on 16 vCPUs (AMD EPYC)."]}}